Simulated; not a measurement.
{"formula": "V3Mn5", "space_group": "Cmmm", "property": "orbital make-up of the electronic states", "method": {"name": "r²SCAN, with Löwdin's projections of the states", "program": "our DFT code", "known_error": "In our tests on 61 crystals, our DFT code and VASP agreed within 0.05 eV on a centre and 1 point on a share nine times in ten, but another choice of orbitals often changes a share by 10 to 60% of itself, and typically moves a centre by 0.1 eV, or by 0.3 for an early metal's d and 0.7 for a metal's p."}, "notes": ["Our DFT code projects the states on free atoms' orbitals, made orthogonal by Löwdin's method, and our own script averages over energy, so counts and shares are approximate.", "A shell's centre is the mean energy of the middle 80% of its filled states, over all its element's atoms, and its marks are the means around their 10% and 90% points. Its count includes its share of the bonds, so a formally empty shell has one too.", "Energies are from the Fermi level, and states are counted down to −12 eV, or −17 for V 3d. A shell may have gaps between its marks, so its centre is a mean and needn't be a level. Weight in a distant band can pull a mark far out, and the centre too.", "Densities of states are of both spins, and are converged to about 5%, except beside narrow peaks and in dips. Those at the Fermi level are averaged over about 0.1 eV, so beside a steep edge they take in its tail.", "The rest of the states lies in shells that aren't named, such as most elements' outer s, or in no orbital, as between the atoms. Most metals' empty p shells aren't projected on, so their neighbours' counts and shares take in part of that weight.", "The remaining notes are on the crystal's structure and ground state.", "r²SCAN can give a metal moments that are too large, or that the real one lacks, and can choose the wrong order.", "r²SCAN's large moments on V or Mn made several metals' volumes over 5% too large in our tests."], "caution": "The crystal's structure or ground state is in some doubt; see the notes after the results.", "structure": {"cell": {"a": 6.096, "b": 8.533, "c": 4.259}, "sites": [["V", "2a", 0, 0, 0], ["V", "4j", 0, 0.2591, 0.5], ["Mn", "2b", 0.5, 0, 0], ["Mn", "4e", 0.25, 0.25, 0], ["Mn", "4h", 0.2398, 0, 0.5]], "relaxed_in": "r²SCAN", "starting_structure": "a calculated one from the Alexandria database"}, "values": {"filled_shells": {"V 3d": {"electrons_per_atom": 3.9, "centre_eV": -1.84, "lower_mark_eV": -3.6, "upper_mark_eV": -0.7}, "Mn 3d": {"electrons_per_atom": 5.7, "centre_eV": -2.7, "lower_mark_eV": -4.0, "upper_mark_eV": -1.1}}, "states_at_the_fermi_level_per_eV_per_atom": 0.33, "mean_states_per_eV_per_atom_in_ranges_from_the_fermi_level": {"−1.5 to 0 eV": 0.98, "−0.3 to 0 eV": 0.38, "0 to 0.3 eV": 0.39, "0 to 1.5 eV": 0.76}, "shares_at_the_fermi_level_percent": {"Mn 3d": 41, "V 3d": 25, "the rest": 34}, "states_at_the_fermi_level_per_eV_per_atom_of_its_element": {"V 3d": 0.22, "Mn 3d": 0.21}}, "ground_state": {"method": "r²SCAN", "program": "our DFT code", "energy_above_hull_meV_per_atom": 5, "magnetic_order": "ferrimagnetic", "kind_of_order_is_decided_in_this_method": false}, "notes_on_the_results": {"notes": ["Within 1.5 eV of the Fermi level the density of states, per eV and atom and averaged over about 0.1 eV, is highest (1.47) at −0.85 eV. Within 1.5 eV of the Fermi level it is lowest (0.33) at the Fermi level.", "The remaining notes are on the crystal's structure and ground state.", "The magnetic order is undecided, since the lowest states are too close to rank with confidence.", "In its magnetic order, a distortion shifts atoms by up to 0.04 Å, which is averaged out in the structure that is given."]}, "run_times": {"this_property": ["Our DFT code, r²SCAN single point with density of states (16 atoms, 7×7×7 k-mesh, 13×13×13 k-mesh for the density of states, spin-polarised): 4.7 min on 16 vCPUs (Intel Xeon)."]}}